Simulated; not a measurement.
{"formula": "Sr2CaMoO6", "space_group": "P2_1/c", "property": "quasiparticle band gap", "method": {"name": "G₀W₀ from r²SCAN, without phonons or spin–orbit coupling, but for the values that name the coupling", "program": "dft", "known_error": "In our tests on 47 oxides of early transition metals, G₀W₀ from r²SCAN was nearly always too wide: by 0.3 eV on average against ten band gaps, and by 1.2 against 37 edges of absorption. With Ti, V or Cr that is probably partly because our basis is incomplete."}, "notes": ["For the gap with spin–orbit coupling, each band edge is moved as the coupling moves it in r²SCAN.", "Excitons absorb light below this gap: by some tens of meV in a covalent semiconductor, by up to several tenths of an eV in an oxide, and by 1 to 4 eV where molecular ions or separate groups, such as NO₂⁻ or VO₄³⁻, hold them.", "The DFT code gives the quasiparticle levels, and our own scripts extrapolate them in plane waves and k-points and interpolate them onto a denser mesh of k-points.", "Coordinates of k are in the reciprocal axes of the conventional cell."], "caution": "Some of these results are doubtful; see the notes after them.", "structure": {"cell": {"a": 5.749, "b": 5.871, "c": 9.979, "beta": 124.98}, "sites": [["Sr", "4e", 0.2583, 0.044, 0.7486], ["Ca", "2a", 0, 0, 0], ["Mo", "2d", 0.5, 0, 0.5], ["O", "4e", 0.191, 0.0268, 0.2733], ["O", "4e", 0.2714, 0.687, 0.04], ["O", "4e", 0.3644, 0.2322, 0.0475]], "relaxed_in": "r²SCAN", "starting_structure": "a measured one from the Crystallography Open Database"}, "values": {"band_gap_eV": 4.28, "gap_type": "indirect, but nearly direct", "valence_top_at": "zone-boundary point k = (0, 0.5, 0.5)", "conduction_bottom_at": "Γ", "least_direct_gap_eV": 4.29, "least_direct_gap_at": "Γ", "numerical_error_eV": 0.06, "quasiparticle_weight_at_valence_top": 0.73, "quasiparticle_weight_at_conduction_bottom": 0.78, "gap_between_the_same_states_in_r²SCAN_eV": 2.79, "gap_between_the_same_states_with_bare_exchange_eV": 13.0, "band_gap_with_spin_orbit_eV": 4.27, "least_direct_gap_with_spin_orbit_eV": 4.29}, "measured": ["Measured: band gap 2.7 eV (powder, diffuse reflectance).", "Measured: optical gap 2.7 eV (at room temperature, from the onset of optical absorption)."], "ground_state": {"method": "r²SCAN", "program": "dft", "energy_above_hull_meV_per_atom": 0, "band_gap_eV": 2.77, "magnetic_order": "none"}, "notes_on_the_results": {"notes": ["Other k-points, in another valley or along a flat band, lie so near an edge in energy that whether the gap is direct is too close to tell. Taken at face value, the valence band is about as high at a point near k = (0.02, 0.35, −0.24) as at the zone-boundary point k = (0, 0.5, 0.5).", "In r²SCAN the valence-band top is at a point near k = (0.02, 0.35, −0.24), where G₀W₀'s band is too near its own top to tell which is higher.", "On 24 k-points, with the screening and the empty bands cut off at 100 eV, G₀W₀'s gap is an unconverged 4.13 eV. Extrapolating the mesh, from 8 and 24 points, changes that by +0.01 eV. Extrapolating the basis, by runs with harder PAW files and cutoffs of up to 260 eV on a coarser mesh, and by a remainder that is fitted to higher cutoffs in small cells, changes it by +0.14 eV. An edge lies between the mesh's points, where the correction is interpolated. The numerical error is about ±0.06 eV, mostly from the basis.", "Spin–orbit coupling changes r²SCAN's gap by under 0.02 eV."]}, "run_times": {"this_property": ["G₀W₀@r²SCAN quasiparticle energies with their ground state, 4 runs (20 atoms): from 13 s (2 k-points, 707 bands, 100 eV screening cutoff) to 43 s (2 k-points, 1,408 bands, 165 eV screening cutoff) on 4 vCPUs (AMD EPYC), summing to 2.1 min.", "G₀W₀@r²SCAN quasiparticle energies with their ground state, 2 runs (20 atoms): 37 s (24 k-points, 707 bands, 100 eV screening cutoff) and 94 s (2 k-points, 2,707 bands, 260 eV screening cutoff) on 16 vCPUs (AMD EPYC).", "r²SCAN single point with band energies, 2 runs (20 atoms, 36 k-points): 13 s (bands at 2 k-points) and 14 s (bands at 8 k-points) on 4 vCPUs (AMD EPYC).", "r²SCAN+SOC single point with band energies (20 atoms, 36 k-points, with a search for the band edges over many further k-points): 23 s on 16 vCPUs (AMD EPYC).", "Together these used 51 vCPU-minutes."]}}